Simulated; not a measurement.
{"formula": "MgIr2Si2", "space_group": "I4/mmm", "property": "band gap", "method": {"name": "HSE06, without phonons or spin–orbit coupling", "program": "dft", "known_error": "In our tests HSE06 closed several narrow gaps, of up to 0.3 eV, and an optical one of 0.75 eV. A zero can also be false where the real crystal has a lower symmetry."}, "caution": "The crystal's structure or ground state is in some doubt; see the notes after the results.", "values": {"band_gap_eV": 0.0, "band_gap_with_spin_orbit_eV": null}, "structure": {"cell": {"a": 3.679, "c": 11.501}, "sites": [["Mg", "2a", 0, 0, 0], ["Ir", "4e", 0, 0, 0.3804], ["Si", "4d", 0, 0.5, 0.25]], "relaxed_in": "r²SCAN", "starting_structure": "a calculated one from the Alexandria database"}, "ground_state": {"method": "r²SCAN", "program": "dft", "energy_above_hull_meV_per_atom": 87, "band_gap_eV": 0.0, "band_gap_with_spin_orbit_eV": 0.0, "magnetic_order": "none"}, "notes_on_the_results": {"notes": ["HSE06 with spin–orbit coupling wasn't run, since so plain a metal would have no gap with it either.", "The remaining notes are on the crystal's structure and ground state.", "Another structure of this formula, one from Alexandria in space group P4/nmm, lies 59 meV per atom below the crystal."]}, "run_times": {"this_property": ["HSE06 single point with band energies (5 atoms, 243 k-points, bands at 9 k-points): 7 s on 16 vCPUs (AMD EPYC)."]}}